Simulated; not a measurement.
{"formula": "Ba3La", "space_group": "P-6m2", "property": "magnetic moments under pressure", "method": {"name": "r²SCAN, from cells of slightly less and more volume with the shape and atoms relaxed, at 0 K", "program": "dft", "known_error": "In our tests of r²SCAN on three strongly magnetic metals, the net moment's fall with pressure was within 12% of the measured one in two of them, but three times too small in YFe₂, and in 29 crystals whose d ln m/d ln V was 1 or more, another meta-GGA found no magnetic order in half, and typically differed by a factor of two in the rest."}, "notes": ["The remaining notes are on the crystal's structure and ground state.", "r²SCAN can give a metal moments that are too large, or that the real one lacks, and can choose the wrong order."], "caution": "Some of these results are doubtful; see the notes after them.", "values": {"log_moment_slope_with_log_volume": 0.79, "hydrostatic_bulk_modulus_GPa": 10.2}, "structure": {"cell": {"a": 4.304, "c": 14.26}, "sites": [["Ba", "1a", 0, 0, 0], ["Ba", "2h", "1/3", "2/3", 0.2666], ["La", "1b", 0, 0, 0.5]], "relaxed_in": "r²SCAN", "starting_structure": "a calculated one from the Alexandria database"}, "ground_state": {"method": "r²SCAN", "program": "dft", "energy_above_hull_meV_per_atom": 98, "magnetic_order": "antiferromagnetic"}, "notes_on_the_results": {"notes": ["With 2% less and more volume (steps of 0.02 in ln V), and the shape and atoms relaxed, in the same magnetic order, the pressure changes by +0.21 and −0.20 GPa, which is a bulk modulus of 10.2 GPa. Each 1% of volume changes a by 0.34% and c by 0.32%.", "The integral of the spin density's size, which is 0.71 μB per atom, changes by −1.54% when squeezed and by +1.63% when stretched, so d ln m/d ln V is 0.79.", "Its elastic constants didn't settle whether the structure is mechanically stable, and these results are for it with its symmetry kept.", "The remaining notes are on the crystal's structure and ground state.", "In its magnetic order, a distortion shifts atoms by up to 0.03 Å, which is averaged out in the structure that is given."]}, "run_times": {"this_property": ["r²SCAN relaxation in a fixed cell, 5 runs (16 atoms, 144 k-points, spin-polarised): from 74 s (1 step) to 8.7 min (3 steps) on 16 vCPUs, summing to 20 min."]}}